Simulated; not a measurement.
{"formula": "SrLa2YSe4", "space_group": "P2/m", "property": "plasma frequency and Fermi velocity", "method": {"name": "r²SCAN+rVV10", "program": "The DFT code and BoltzTraP2 26.3.1", "known_error": "In our tests on 28 metals, its plasma frequencies missed the measured ones by 13% in the median and were mostly too high, most of all in the magnets Fe and FeSn, at 1.7 and 2.6 times the measured."}, "notes": ["BoltzTraP2 interpolated the bands from 5405 irreducible k-points. The sums over the Fermi surface are at 300 K, without spin–orbit coupling. The plasma frequency is Drude's, unscreened. All electrons are taken to have one mean free path λ, which isn't calculated. Correlations that make electrons heavier are left out."], "structure": {"cell": {"a": 7.362, "b": 4.235, "c": 7.407, "beta": 109.2}, "sites": [["Sr", "1a", 0, 0, 0], ["La", "1f", 0, 0.5, 0.5], ["La", "1g", 0.5, 0, 0.5], ["Y", "1e", 0.5, 0.5, 0], ["Se", "2m", 0.2629, 0, 0.7639], ["Se", "2n", 0.2569, 0.5, 0.2429]], "relaxed_in": "r²SCAN+rVV10", "starting_structure": "a calculated one from the Alexandria database"}, "values": {"plasma_frequency_eV": 4.12, "rms_fermi_velocity_1e5_m_per_s": 6.2, "resistivity_times_mean_free_path_1e-16_ohm_m2": 19.0, "lowest_plasma_frequency_eV": 3.99, "highest_plasma_frequency_eV": 4.29, "resistivity_times_mean_free_path_along_best_axis_1e-16_ohm_m2": 18.0, "resistivity_times_mean_free_path_along_worst_axis_1e-16_ohm_m2": 19.9}, "ground_state": {"method": "r²SCAN+rVV10", "program": "dft", "energy_above_hull_meV_per_atom": 44, "magnetic_order": "none"}, "notes_on_the_results": {"notes": ["The plasma frequency is 4.29 eV along b, 4.07 at 5° from the normal to the bc plane and 3.99 at 5° from c, with a root mean square of 4.12. On their own k-mesh, these sums have 0.46 states per eV and atom at the Fermi level.", "The resistivity times λ is 18.0 × 10⁻¹⁶ Ω m² along b, 19.1 at 13° from the normal to the bc plane and 19.9 at 13° from c, with a harmonic mean of 19.0."]}, "run_times": {"this_property": ["r²SCAN+rVV10 single point with band energies, 11 runs (8 atoms, 224 k-points): from 10 s (bands at 100 k-points) to 44 s (bands at 1,921 k-points) on 16 vCPUs (AMD EPYC), summing to 4.5 min.", "BoltzTraP2, band interpolation and Boltzmann transport, 4 runs (8 atoms, 4 bands): from 4 s (100 irreducible k-points) to 17 s (1,921 irreducible k-points) on 4 vCPUs (AMD EPYC), summing to 30 s.", "BoltzTraP2, band interpolation and Boltzmann transport (8 atoms, 4 bands, 5,405 irreducible k-points): 89 s on 32 vCPUs (AMD EPYC).", "Together these used 2.0 vCPU-hours."]}}